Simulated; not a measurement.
{"material": "amorphous Si₈₄Al₁₆ oxynitride with 62% N", "family": "silicate glasses and oxynitrides", "design": {"base": "Si", "second": "Al", "second_percent": 16, "third": null, "third_percent": 0, "fourth": null, "fourth_percent": 0, "nitrogen": 62}, "nominal_atomic_percent": {"Al": 6.49, "N": 36.85, "O": 22.59, "Si": 34.07}, "method": "One cell of this glass, which learned potentials quenched from the melt and DFT then relaxed. One cell's values scatter about the glass's. Springs kept the hot anions from pairing. So fast a quench leaves more disorder than a real glass has, and the composition may really crystallise or unmix. VASP then calculated the cells in r²SCAN+rVV10 at one k-point, without spin. A cell counts as relaxed if no force is over 0.15 eV/Å. A learned potential proposes how the ions follow a strain or a field, and directions in which it slides are pinned. That can leave one cell's modulus a fifth too high. The moduli are Voigt's averages, an upper bound. Neighbours are counted within 1.32 times the cation's usual distance to its three nearest anions, and their means are over the cations. The mean bond length averages each kind of bond's median. The formation energy is from the elements' crystals and molecules, whose runs had their own cutoff and k-meshes, with no correction. The electrons' responses are plain r²SCAN's. The spectrum is of independent electrons on a finer mesh, with the empty bands raised by HSE06's shift. Tauc's line is fitted where α is 30,000 to 200,000 per cm, and no gap is given where it ends well below the cells' lowest transitions. The index is at 633 nm, from ε∞ in a finite field, with that spectrum's dispersion.", "check_against_measurements": {"summary": "Against measurements on dense films and bulk glasses of oxides and oxynitrides, this method's mean error, and its root-mean-square error in a change, were: density 1% low and 5% (45 cases); Young's modulus 18% low and 21% (29 cases); index 1% high and 3% (34 cases); dielectric constant κ 3% low and 37% (76 cases); Tauc gap 13% low and 23% (31 cases, and 1 with no value). Over amorphous materials of all sorts, they were 1% high and 2% for 50 bond lengths, and 1% high and 13% for 53 coordination numbers. No formation energy or thermal conductivity was compared.", "properties": {"density": {"bar": "met", "least_change_taken_as_resolved": "12%"}, "Young's modulus": {"bar": "missed, with an error in a change of 21% (23% among films), against a bar of 11% and 64% for predicting no change", "least_change_taken_as_resolved": "26%"}, "refractive index": {"bar": "missed, with an error in a change of 4.1% among films, against a bar of 3.5% and 19% for predicting no change", "least_change_taken_as_resolved": "7%"}, "dielectric constant κ": {"bar": "missed, with an error in a change of 37% (45% among films), against a bar of 15% and 90% for predicting no change", "least_change_taken_as_resolved": "57%"}, "Tauc gap": {"bar": "missed, with an error in a change of 23%, against a bar of 9% and 39% for predicting no change", "least_change_taken_as_resolved": "26%"}, "mean bond length": {"bar": "missed, with an error in a change of 2.7% among films, against a bar of 2% and 22% for predicting no change", "least_change_taken_as_resolved": "4%"}, "mean coordination number": {"bar": "missed, with an error in a change of 13% (15% among films), against a bar of 10% and 69% for predicting no change", "least_change_taken_as_resolved": "17%"}}}, "atoms_in_the_cell": {"Al": 6, "N": 36, "O": 21, "Si": 33}, "density_g_per_cm3": 2.97, "youngs_modulus_gpa": 207.387, "mean_coordination": 4.077, "mean_bond_length_angstrom": 1.733, "formation_energy_ev_per_atom": -1.725, "bulk_modulus_gpa": 138.531, "shear_modulus_gpa": 82.922, "failures": [], "structure_from_the_learned_potential": {"cubic_cell_side_angstrom": 10.277, "positions_angstrom": {"Al": [[2.207, 0.957, 6.27], [6.071, 9.037, 4.925], [3.626, 8.737, 6.624], [7.456, 4.435, 3.902], [1.589, 9.265, 1.959], [5.534, 7.901, 0.154]], "N": [[7.859, 10.219, 0.127], [9.347, 1.678, 8.855], [4.02, 0.539, 7.082], [0.241, 3.865, 7.395], [9.159, 9.853, 7.09], [10.186, 8.709, 5.173], [6.132, 5.048, 10.04], [0.479, 1.381, 5.683], [2.554, 9.676, 5.071], [1.593, 7.801, 3.053], [10.175, 9.926, 1.746], [6.136, 6.977, 1.69], [8.812, 7.362, 1.26], [9.073, 4.542, 9.879], [2.752, 8.861, 0.664], [5.309, 9.661, 0.782], [3.129, 8.671, 8.424], [3.686, 3.938, 9.075], [6.476, 5.24, 5.229], [0.303, 5.371, 2.258], [8.726, 5.747, 4.2], [5.323, 8.224, 6.318], [2.394, 3.049, 6.444], [7.855, 7.301, 6.651], [3.051, 3.09, 1.72], [1.417, 3.237, 9.513], [3.486, 1.758, 4.293], [7.16, 2.586, 10.163], [5.354, 5.748, 7.573], [2.954, 0.307, 2.375], [1.519, 0.514, 7.946], [7.729, 4.515, 1.941], [6.454, 0.561, 5.332], [3.369, 1.14, 9.981], [5.211, 2.976, 6.288], [6.737, 1.509, 2.401]], "O": [[5.294, 4.439, 2.393], [3.537, 4.3, 4.27], [7.687, 2.855, 4.441], [8.881, 0.643, 4.022], [2.362, 7.499, 5.949], [7.435, 9.32, 2.437], [10.089, 9.222, 9.456], [6.616, 1.101, 8.026], [7.169, 7.736, 4.111], [0.962, 1.744, 3.048], [6.406, 7.88, 8.937], [3.055, 5.775, 2.156], [0.157, 7.165, 7.381], [0.201, 3.676, 4.528], [4.908, 9.388, 3.688], [1.529, 6.746, 0.266], [9.174, 2.275, 1.822], [2.25, 5.571, 7.655], [4.11, 6.701, 9.887], [7.274, 3.964, 7.756], [0.927, 5.922, 5.103]], "Si": [[7.259, 1.375, 4.093], [4.712, 5.292, 9.086], [7.648, 2.716, 1.504], [3.74, 10.197, 0.86], [7.606, 6.498, 5.185], [3.049, 0.164, 8.535], [3.752, 3.092, 5.37], [6.699, 0.06, 1.396], [9.205, 5.492, 1.142], [0.622, 3.028, 5.972], [6.071, 4.45, 6.673], [7.482, 7.706, 2.399], [9.349, 8.178, 6.685], [2.536, 1.906, 2.819], [9.2, 9.136, 0.547], [3.658, 0.038, 3.95], [6.199, 7.341, 7.436], [7.412, 4.118, 9.371], [3.699, 4.41, 2.65], [1.342, 6.377, 6.613], [10.26, 5.187, 3.994], [10.081, 3.291, 8.961], [5.602, 1.264, 6.745], [2.106, 3.944, 8.026], [9.87, 1.05, 2.599], [2.708, 7.703, 9.771], [1.529, 8.313, 4.672], [7.718, 1.235, 9.236], [6.241, 5.331, 1.414], [2.932, 2.832, 10.217], [1.611, 6.478, 1.926], [10.202, 0.226, 8.357], [9.752, 0.092, 5.512]]}}, "structure_relaxed_by_dft": {"cubic_cell_side_angstrom": 10.255, "positions_angstrom": {"Al": [[2.199, 0.955, 6.252], [6.059, 9.028, 4.921], [3.614, 8.711, 6.599], [7.428, 4.437, 3.873], [1.58, 9.234, 1.953], [5.531, 7.87, 0.173]], "N": [[7.842, 10.202, 0.126], [9.323, 1.683, 8.829], [4.004, 0.53, 7.058], [0.238, 3.873, 7.379], [9.13, 9.833, 7.087], [10.159, 8.686, 5.17], [6.119, 5.04, 10.021], [0.473, 1.381, 5.663], [2.536, 9.637, 5.06], [1.598, 7.769, 3.04], [10.156, 9.902, 1.747], [6.144, 6.957, 1.712], [8.807, 7.345, 1.25], [9.053, 4.538, 9.848], [2.74, 8.832, 0.658], [5.296, 9.624, 0.787], [3.12, 8.642, 8.394], [3.684, 3.926, 9.056], [6.467, 5.225, 5.215], [0.314, 5.344, 2.234], [8.685, 5.786, 4.115], [5.315, 8.206, 6.306], [2.386, 3.043, 6.426], [7.847, 7.259, 6.657], [3.056, 3.084, 1.716], [1.413, 3.224, 9.495], [3.482, 1.746, 4.284], [7.14, 2.583, 10.136], [5.338, 5.735, 7.557], [2.941, 0.302, 2.364], [1.509, 0.511, 7.933], [7.725, 4.499, 1.925], [6.447, 0.567, 5.328], [3.369, 1.133, 9.957], [5.199, 2.965, 6.269], [6.715, 1.503, 2.396]], "O": [[5.299, 4.419, 2.403], [3.51, 4.287, 4.257], [7.678, 2.863, 4.421], [8.857, 0.647, 4.013], [2.366, 7.462, 5.943], [7.441, 9.296, 2.422], [10.068, 9.202, 9.442], [6.587, 1.092, 8.014], [7.161, 7.756, 4.132], [0.961, 1.751, 3.047], [6.395, 7.859, 8.931], [3.074, 5.767, 2.129], [0.166, 7.164, 7.396], [0.188, 3.699, 4.524], [4.905, 9.378, 3.678], [1.525, 6.722, 0.251], [9.153, 2.266, 1.807], [2.252, 5.557, 7.65], [4.108, 6.683, 9.874], [7.26, 3.956, 7.731], [0.88, 5.957, 5.093]], "Si": [[7.237, 1.382, 4.086], [4.704, 5.279, 9.068], [7.626, 2.707, 1.497], [3.732, 10.164, 0.852], [7.586, 6.489, 5.176], [3.036, 0.153, 8.513], [3.742, 3.08, 5.356], [6.681, 0.054, 1.394], [9.192, 5.488, 1.118], [0.611, 3.028, 5.957], [6.054, 4.441, 6.655], [7.497, 7.68, 2.422], [9.324, 8.157, 6.69], [2.534, 1.903, 2.812], [9.171, 9.113, 0.555], [3.638, 0.025, 3.944], [6.185, 7.325, 7.427], [7.394, 4.113, 9.347], [3.698, 4.4, 2.642], [1.329, 6.357, 6.615], [10.223, 5.2, 3.964], [10.059, 3.29, 8.944], [5.583, 1.258, 6.729], [2.101, 3.927, 8.011], [9.851, 1.05, 2.593], [2.703, 7.681, 9.739], [1.516, 8.262, 4.662], [7.696, 1.234, 9.213], [6.237, 5.318, 1.417], [2.928, 2.821, 10.191], [1.618, 6.452, 1.91], [10.172, 0.23, 8.348], [9.723, 0.091, 5.511]]}}, "run_times": ["melt and quench on the learned potential PET-MAD-S 1.6 (with VASP's single points, to correct its pressure), 6 runs (96 to 101 atoms): 4,574 to 8,436 s each on 4 vCPUs (AMD EPYC).", "r²SCAN+rVV10 relaxation in VASP, 6 runs (96 to 101 atoms): 129 to 412 s each on 16 vCPUs (AMD EPYC).", "r²SCAN response to a field in VASP, 4 runs (96 to 101 atoms): 693 to 919 s each on 16 vCPUs (AMD EPYC, Intel Xeon).", "r²SCAN+rVV10 force constants in VASP, 4 runs (96 to 101 atoms): 460 to 746 s each on 16 vCPUs (AMD EPYC).", "r²SCAN+rVV10 elastic constants in VASP, 6 runs (96 to 101 atoms): 536 to 1,148 s each on 16 vCPUs (AMD EPYC, Intel Xeon).", "HSE06 levels in VASP, 4 runs (96 to 101 atoms): 107 to 269 s each on 16 vCPUs (AMD EPYC).", "r²SCAN optical spectrum in VASP, 4 runs (96 to 101 atoms): 313 to 929 s each on 16 vCPUs (AMD EPYC, Intel Xeon)."]}